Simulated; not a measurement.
{"formula": "C18H17NO4", "space_group": "P2_1", "property": "effective masses", "method": {"name": "r²SCAN+rVV10 without spin–orbit coupling or phonons, as the bare bands' conductivity masses, averaged over each edge's carriers at 300 K", "program": "The DFT code and BoltzTraP2 26.3.1"}, "notes": ["A carrier's mass is the harmonic mean over directions.", "The distance to the next band is the least at one k-point, among the states within 0.1 eV of the edge.", "A density-of-states mass gives the effective density of states at 300 K, and can lie under the conductivity mass where a band isn't parabolic.", "Values are capped at 50 mₑ. A heavier mass is only rough, and the interpolation's noise can make it far too light.", "Coordinates of k are in the reciprocal axes of the conventional cell.", "The remaining notes are on the crystal's structure and ground state.", "In a crystal of molecules, the gap in r²SCAN+rVV10 was typically 35 to 45% narrower than by G₀W₀ in our tests."], "structure": {"cell": {"a": 5.33, "b": 12.616, "c": 10.821, "beta": 92.23}, "sites": [["C", "2a", -0.0088, 0, 0.189], ["C", "2a", 0.0426, 0.5913, 0.9], ["C", "2a", 0.0418, 0.8233, 0.3434], ["C", "2a", 0.0398, 0.0686, 0.9652], ["C", "2a", 0.0576, 0.2411, 0.2409], ["C", "2a", 0.1245, 0.9566, 0.9411], ["C", "2a", 0.1585, 0.6065, 0.1286], ["C", "2a", 0.1693, 0.3339, 0.7354], ["C", "2a", 0.1693, 0.3917, 0.3702], ["C", "2a", 0.1943, 0.4221, 0.8115], ["C", "2a", 0.2031, 0.9885, 0.2671], ["C", "2a", 0.2274, 0.9007, 0.3445], ["C", "2a", 0.2337, 0.3241, 0.2799], ["C", "2a", 0.2755, 0.5563, 0.4993], ["C", "2a", 0.2872, 0.2058, 0.046], ["C", "2a", 0.3161, 0.479, 0.4125], ["C", "2a", 0.3664, 0.089, 0.5914], ["C", "2a", 0.4803, 0.6275, 0.496], ["H", "2a", 0.034, 0.4025, 0.0529], ["H", "2a", -0.0104, 0.3822, 0.4126], ["H", "2a", 0.0635, 0.7555, 0.4046], ["H", "2a", 0.0886, 0.6019, 0.2218], ["H", "2a", 0.1188, 0.5604, 0.5593], ["H", "2a", 0.2145, 0.688, 0.1098], ["H", "2a", 0.1962, 0.9512, 0.8482], ["H", "2a", 0.2401, 0.6147, 0.9033], ["H", "2a", 0.1895, 0.1148, 0.6256], ["H", "2a", 0.2711, 0.9312, 0.0074], ["H", "2a", 0.3156, 0.2742, 0.7381], ["H", "2a", 0.3245, 0.5562, 0.1243], ["H", "2a", 0.3592, 0.4297, 0.8728], ["H", "2a", 0.3499, 0.0482, 0.2689], ["H", "2a", 0.393, 0.8929, 0.4052], ["H", "2a", 0.4089, 0.3314, 0.2338], ["H", "2a", 0.5097, 0.6975, 0.552], ["O", "2a", 0.1311, 0.7174, 0.7042], ["O", "2a", 0.2615, 0.1362, 0.9532], ["O", "2a", 0.4443, 0.2749, 0.0477], ["O", "2a", 0.4612, 0.9992, 0.6429], ["N", "2a", 0.1103, 0.1835, 0.1337]], "relaxed_in": "r²SCAN+rVV10", "starting_structure": "a measured one from the Crystallography Open Database"}, "values": {"electron_mass_mₑ": 9.5, "electron_masses_by_direction_mₑ": {"along a": 3.4, "along b": "over 50", "normal to the ab plane": "over 50"}, "electron_density_of_states_mass_mₑ": 11, "effective_density_of_conduction_states_at_300_K_per_cm3": 9.5e+20, "conduction_bottom_at": "Γ", "distance_to_the_next_conduction_band_eV": 0.0, "hole_mass_mₑ": 7.8, "hole_masses_by_direction_mₑ": {"along a": 3.5, "along b": 10, "normal to the ab plane": "over 50"}, "hole_density_of_states_mass_mₑ": 6.9, "effective_density_of_valence_states_at_300_K_per_cm3": 4.6e+20, "valence_top_at": "zone-boundary point k = (0.5, 0, 0)", "distance_to_the_next_valence_band_eV": 0.0}, "ground_state": {"method": "r²SCAN+rVV10", "program": "dft", "energy_above_hull_meV_per_atom": 203, "magnetic_order": "none"}, "notes_on_the_results": {"notes": ["Electrons, whose edge lies at Γ: 3.39 mₑ along a, 55 along b and 1000 normal to the ab plane, with a harmonic mean of 9.54. Their density-of-states mass, with all bands and valleys, is 11.3 mₑ. At the edge's own wavevector, the next band lies 0.02 eV higher. Among the states within 0.1 eV of the edge, that vertical distance falls to zero.", "Holes, whose edge lies at the zone-boundary point k = (0.5, 0, 0): 3.49 mₑ along a, 10.2 along b and 2200 normal to the ab plane, with a harmonic mean of 7.80. Their density-of-states mass, with all bands and valleys, is 6.92 mₑ. At the edge's own wavevector, the next band lies 0.05 eV lower. Among the states within 0.1 eV of the edge, that vertical distance falls to zero.", "The remaining notes are on the crystal's structure and ground state.", "Its volume ends 8% smaller than in the measured structure from which it began. The calculation leaves out thermal and zero-point expansion."], "on_the_method": {"known_error": "We have no test on crystals of molecules or on bands as narrow as its electrons' and holes', whose masses depend strongly on the functional, and whose real carriers often hop as small polarons."}}, "run_times": {"this_property": ["r²SCAN+rVV10 single point with band energies, 5 runs (80 atoms, 20 k-points): from 25 s (bands at 2 k-points) to 6.0 min (bands at 320 k-points) on 16 vCPUs, summing to 15 min.", "BoltzTraP2, band interpolation and Boltzmann transport (80 atoms, 4 bands, 159 irreducible k-points): 2 s on 4 vCPUs (AMD EPYC).", "Together these used 4.0 vCPU-hours."]}}